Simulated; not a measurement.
{"formula": "TiPd12Ag3", "space_group": "P4/mmm", "property": "relaxed structure and formation energy", "method": {"name": "r²SCAN", "program": "dft", "known_error": "On alloys and other crystals with few anions or none in our tests, it missed measured formation enthalpies by 0.05 eV per atom and volumes by 1.5% on average. Its competing phases and elements may have used any of our builds. Put on one zero, their energies agreed within 0.13 meV per atom in nine of ten, but about one magnetic run in fifty ended in another state."}, "notes": ["A learned potential took the relaxation's first steps, and DFT finished it. No distortion of lower symmetry was looked for, except any that an order of spins or orbitals brings, so the crystal may be unstable against one.", "The hull is built from a list of measured and predicted phases of these elements, in the same method. Most of those were relaxed by a learned potential and then loosely by DFT, which in a few left the potential's cell as it was.", "In our tests the cohesive energies of 22 transition metals missed by 0.4 eV per atom on average, and a compound carries its elements' errors in proportion.", "The states at the Fermi level are averaged over about 0.1 eV.", "A label such as Pd1 counts that element's sites, in the structure's order.", "The formation energy is relative to ω-Ti (lower in r²SCAN than its usual form), fcc Pd (ferromagnetic in r²SCAN, unlike the real metal; the moments lower that metal by about 10 meV per Pd atom) and fcc Ag.", "Our list of phases has no other structure of this formula, so none was compared."], "caution": "Some of these results are doubtful; see the notes after them.", "values": {"formation_energy_eV_per_atom": -0.199, "energy_above_hull_meV_per_atom": 30, "cohesive_energy_eV_per_atom": 4.1, "band_gap_eV": 0.0, "states_at_fermi_level_per_eV_per_atom": 0.98, "unenhanced_sommerfeld_coefficient_mJ_per_K2_per_mol_of_atoms": 2.31, "density_g_per_cm3": 11.2, "volume_Å3_per_atom": 15.28, "magnetic_order": "ferromagnetic", "kind_of_order_is_decided_in_this_method": false, "net_moment_μB_per_formula_unit": 0.61, "dimensions_of_bonding": 3, "is_polar": false, "nearest_neighbours_Å": {"Pd–Pd": 2.71, "Ti–Pd": 2.71, "Pd–Ag": 2.79}, "neighbours": {"Ti": "12 Pd (8 at 2.71 and 4 at 2.79 Å) [cuboctahedron]", "Pd1": "8 Pd at 2.71 Å and 4 Ti at 2.79 Å [cuboctahedron]", "Pd2, Pd3 and Pd5": "4 Ag at 2.79 to 2.80 Å and 8 Pd at 2.79 to 2.82 Å [cuboctahedron]", "Pd4": "2 Ti at 2.71 Å, 8 Pd (2 at 2.71, 4 at 2.79 and 2 at 2.82 Å) and 2 Ag at 2.83 Å [cuboctahedron]", "Ag1 and Ag2": "12 Pd at 2.79 to 2.83 Å [cuboctahedron]"}, "shortest_distances_of_other_pairs_Å": {"Ti–Ag": 3.9, "Ti–Ti": 3.94, "Ag–Ag": 3.94}, "lowest_mixture_of_other_formulas": [{"formula": "TiPd8", "space_group": "I4/mmm", "share_of_atoms": 0.562, "formation_energy_eV_per_atom": -0.357, "structure_is_by_analogy": true}, {"formula": "PdAg", "space_group": "R-3m", "share_of_atoms": 0.375, "formation_energy_eV_per_atom": -0.076, "structure_is_from": "the Materials Project"}, {"formula": "Pd", "share_of_atoms": 0.062}], "energy_above_that_mixture_meV_per_atom": 30}, "structure": {"cell": {"a": 3.941, "c": 15.743}, "sites": [["Ti", "1a", 0, 0, 0], ["Pd", "1c", 0.5, 0.5, 0], ["Pd", "1d", 0.5, 0.5, 0.5], ["Pd", "2h", 0.5, 0.5, 0.2467], ["Pd", "4i", 0, 0.5, 0.1186], ["Pd", "4i", 0, 0.5, 0.3742], ["Ag", "1b", 0, 0, 0.5], ["Ag", "2g", 0, 0, 0.2478]], "relaxed_in": "r²SCAN", "before_relaxation": {"source": "a calculated one from the Alexandria database", "space_group": "P4/mmm", "cell": {"a": 3.981, "c": 15.916}, "sites": [["Ti", "1a", 0, 0, 0], ["Pd", "1c", 0.5, 0.5, 0], ["Pd", "1d", 0.5, 0.5, 0.5], ["Pd", "2h", 0.5, 0.5, 0.2466], ["Pd", "4i", 0, 0.5, 0.1183], ["Pd", "4i", 0, 0.5, 0.374], ["Ag", "1b", 0, 0, 0.5], ["Ag", "2g", 0, 0, 0.2475]]}}, "notes_on_the_results": {"notes": ["Its moments are too faint for the states to be ranked, so the kind of order isn't decided.", "DFT often gives a metal weak moments that the real one lacks, so this one's may not be real."]}, "run_times": {"relaxation_and_ground_state": ["The learned potential PET-MAD, first guess at the structure, which DFT may not use (16 atoms): 12 s on 4 vCPUs (AMD EPYC).", "r²SCAN single point, 2 runs (16 atoms): 44 s (32 k-points, spin-polarised) and 46 s (243 k-points, light settings) on 4 vCPUs (Intel Xeon).", "r²SCAN single point, 12 runs (16 atoms, spin-polarised): from 11 s (243 k-points, light settings) to 84 s (864 k-points) on 16 vCPUs, summing to 5.5 min.", "r²SCAN relaxation, 2 runs (16 atoms, 196 k-points, spin-polarised): 35 s (5 steps) and 50 s (4 steps) on 16 vCPUs.", "r²SCAN single point with band energies (16 atoms, 864 k-points, bands at 111 k-points, spin-polarised): 97 s on 16 vCPUs (Intel Xeon).", "Together these used 2.4 vCPU-hours."]}}